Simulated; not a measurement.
{"formula": "SiC", "space_group": "R3m", "property": "point defect", "of": {"defect": "B on C's site", "site": ["C", "3a", 0, 0, 0.0278]}, "method": {"name": "r²SCAN supercell at one k-point, searched from several starting structures in PBEsol, corrected for its size, and set against HSE06's band edges", "program": "VASP 6.6.1, with our DFT code for the band edges and the permittivity, and pydefect 0.10.1 for the correction", "known_error": "Twenty-four acceptors' levels were 0.26 eV from measured ones on average, and mostly too deep; formation energies were 0.5 eV off for Schottky and Frenkel pairs, nearly all in halides, and a like calculation of neutral oxygen vacancies was 0.8 eV off."}, "notes": ["Charges from +1 to −1 were calculated, in a supercell of 162 atoms whose images lie 9.2 Å apart. There, at one mean-value k-point, away from Γ, VASP relaxed ten defect structures with PBEsol, and then, with r²SCAN, the best at each charge that the defect held. A relaxation stops, often at its first step in the second functional, once it is predicted to gain under 4 meV more in the first or 8 meV in the second, and that gain is counted. One that runs out of steps may have up to 50 meV left. The size correction (after Kumagai and Oba) uses a static permittivity of 9.8 to 10.3 by axis. Of three sites it is on the one that is lowest at a charge of −1, by 0.04 and 0.09 eV in PBEsol. Its other charges were started only there, and on another site its levels may differ. Of the nine sites that C has, only three were calculated.", "The remaining notes are on the crystal's structure and ground state.", "The gap in r²SCAN is typically 20 to 30% too narrow, by our tests."], "caution": "Some of these results are doubtful; see the notes after them.", "structure": {"cell": {"a": 3.078, "c": 68.004}, "sites": [["Si", "3a", 0, 0, 0], ["Si", "3a", 0, 0, 0.0741], ["Si", "3a", 0, 0, 0.1482], ["Si", "3a", 0, 0, 0.2223], ["Si", "3a", 0, 0, 0.2963], ["Si", "3a", 0, 0, 0.4445], ["Si", "3a", 0, 0, 0.5926], ["Si", "3a", 0, 0, 0.7037], ["Si", "3a", 0, 0, 0.8519], ["C", "3a", 0, 0, 0.0278], ["C", "3a", 0, 0, 0.1019], ["C", "3a", 0, 0, 0.1759], ["C", "3a", 0, 0, 0.25], ["C", "3a", 0, 0, 0.3241], ["C", "3a", 0, 0, 0.4723], ["C", "3a", 0, 0, 0.6205], ["C", "3a", 0, 0, 0.7316], ["C", "3a", 0, 0, 0.8797]], "relaxed_in": "r²SCAN", "starting_structure": "a measured one from the Crystallography Open Database"}, "values": {"host_band_gap_eV": 2.92, "stable_charges": [1, 0, -1], "transition_levels": [{"charges": "+1/0", "above_valence_band_eV": 0.38, "below_conduction_band_eV": 2.54}, {"charges": "0/-1", "above_valence_band_eV": 1.04, "below_conduction_band_eV": 1.88}], "formation_energy_with_fermi_level_at_valence_band_top_eV": {"+1": 1.55, "0": 1.93, "-1": 2.97}, "formation_energy_with_fermi_level_in_mid_gap_eV": 1.51, "growth_for_these_energies": {"favours_the_defect": "most", "chemical_potentials_from_elements_at_0_K_eV": {"B": -0.06, "C": -0.6}, "in_equilibrium_with": ["elemental Si", "solid SiB₃ from the Materials Project"]}, "unpaired_electrons": {"+1": 0, "0": 1, "-1": 0}, "capture_of_a_carrier": {"charge_before": 0, "captures": "electron", "zero_phonon_line_eV": 1.88, "relaxation_energy_eV": 0.33, "mean_phonon_energy_meV": 95, "huang_rhys_factor": 3.5, "classical_barrier_to_nonradiative_capture_eV": 1.8, "emission_peak_if_radiative_eV": 1.55, "emission_width_at_300_K_eV": 0.43}}, "measured": ["Measured on SiC (6H, P63mc): defect level above the valence band 698 meV (for B, acceptor, hexagonal-like site, photoluminescence).", "Measured on SiC (phase not stated): defect level above the valence band 0.3 eV (for B, acceptor, approximate).", "Measured on SiC (6H, P63mc): defect level above the valence band 0.39 eV (for B, acceptor, thermal ionisation).", "Measured on SiC (4H, P63mc): defect level above the valence band 647 meV (for B, acceptor, hexagonal site, photoluminescence)."], "ground_state": {"method": "r²SCAN", "program": "our DFT code", "energy_above_hull_meV_per_atom": 0, "magnetic_order": "none"}, "notes_on_the_results": {"notes": ["Aligned by the mean electrostatic potential, HSE06's valence-band top lies 0.49 eV below r²SCAN's, and its conduction-band bottom 0.03 eV above r²SCAN's, whose gap is 2.40 eV with the supercell's settings. Unless it is said below, a deep level stays put while those edges move, so its depth changes by that edge's shift.", "At a charge of −1, it has 4 Si at 1.90 Å, where C had 4 Si at 1.89 Å. At a charge of 0, with one unpaired electron, it has 4 Si at 1.92 to 1.98 Å, where C had 4 Si at 1.89 Å. At a charge of +1, it has 4 Si at 1.93 to 2.05 Å, where C had 4 Si at 1.89 Å.", "At a charge of 0 the defect can capture an electron from the conduction-band bottom, which frees 1.88 eV. The atoms then move, by 0.7 amu^½ Å in mass-weighted distance, and give 0.33 eV to phonons, so the emission peaks at 1.55 eV. Of that relaxation, 0.05 eV is the correction for the cell's size, mostly for the ions' polarisation beyond it. The motion and its forces are only those within the cell. By the forces that set off that motion, the phonons' mean energy is 95 meV, and so the Huang–Rhys factor is 3.5. That makes the band 0.42 eV wide at half its height in the cold, and 0.43 eV at 300 K. The two states' parabolas cross 1.8 eV up, which is the classical barrier to capture without light. Any error in HSE06's gap passes into these energies. Stiff modes rule the phonons' mean energy, so the Huang–Rhys factor is a lower bound. In our tests in GaN, this method's emission peaks were 0.15 to 0.9 eV too low.", "The level (+1/0) lies inside r²SCAN's own valence band, and would leave the gap if it moved with that edge to HSE06's. Only the nearest neighbours are listed, so longer bonds may be left out. HSE06 often makes so wide a gap too narrow, by a few tenths of an eV or, in the widest, by over 2 eV, so levels may lie further from one edge or both than is given, and one just inside the true gap may be missed. The edges' error also passes into the formation energies of charged states, and of those with a shallow or localised carrier."]}, "run_times": {"this_property": ["Our DFT code, r²SCAN single point (18 atoms, 64 k-points): 4 s on 4 vCPUs (Intel Xeon 6975P-C).", "Our DFT code, HSE06 single point with band energies (18 atoms, 64 k-points, bands at 2 k-points): 58 s on 16 vCPUs (Intel Xeon).", "Our DFT code, r²SCAN single point with band energies (18 atoms, 100 k-points, bands at 4 k-points): 8 s on 4 vCPUs (AMD EPYC).", "Our DFT code, r²SCAN DFPT Γ-point phonons, permittivity and Born charges with their ground state (18 atoms, 64 k-points, further k-points of its own for the field's response): 91 s on 4 vCPUs (Intel Xeon 6975P-C).", "pydefect, finite-size charge corrections, 17 runs: 2 to 5 s each on 4 vCPUs, summing to 60 s.", "Its runs, timed or not, include those on the perfect crystal, and any on an element, but not those behind its hull of competing phases."]}}